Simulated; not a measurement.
{"formula": "SrAg3Co4O12", "space_group": "Im-3", "property": "relaxed structure and formation energy", "method": {"name": "r²SCAN+U (U = 2.3 eV on Co)", "program": "dft", "known_error": "On oxides and halides with a U in our tests, it missed measured formation enthalpies by 0.03 eV per atom and volumes by 1% on average. Its competing phases and elements may have used any of our builds. Put on one zero, their energies agreed within 0.13 meV per atom in nine of ten, but about one magnetic run in fifty ended in another state."}, "notes": ["A learned potential took the relaxation's first steps, and DFT finished it. No distortion of lower symmetry was looked for, except any that an order of spins or orbitals brings, so the crystal may be unstable against one.", "The hull is built from a list of measured and predicted phases of these elements, in the same method. Most of those were relaxed by a learned potential and then loosely by DFT, which in a few left the potential's cell as it was.", "The energies of the metals with a U, and of O₂, F₂ and Cl₂, each have a shift that is fitted to measured formation enthalpies.", "The states at the Fermi level are averaged over about 0.1 eV.", "The formation energy is relative to fcc Ag, fcc Sr (ferromagnetic in r²SCAN, unlike the real metal; the moments lower that metal by about 8 meV per Sr atom), Co's fitted energy and O₂'s fitted energy.", "Our list of phases has no other structure of this formula, so none was compared.", "r²SCAN+U can choose the wrong magnetic order, or give one to a crystal that really has none."], "caution": "Some of these results are doubtful; see the notes after them.", "structure": {"cell": {"a": 7.423}, "sites": [["Ag", "6b", 0, 0.5, 0.5], ["Sr", "2a", 0, 0, 0], ["Co", "8c", 0.25, 0.25, 0.25], ["O", "24g", 0, 0.186, 0.3014]], "relaxed_in": "r²SCAN+U (U = 2.3 eV on Co)", "before_relaxation": {"source": "a calculated one from the Open Quantum Materials Database", "space_group": "Im-3", "cell": {"a": 7.42}, "sites": [["Ag", "6b", 0, 0.5, 0.5], ["Sr", "2a", 0, 0, 0], ["Co", "8c", 0.25, 0.25, 0.25], ["O", "24g", 0, 0.1881, 0.2987]]}}, "values": {"formation_energy_eV_per_atom": -0.994, "energy_above_hull_meV_per_atom": 71, "band_gap_eV": 0.0, "states_at_fermi_level_per_eV_per_atom": 0.12, "unenhanced_sommerfeld_coefficient_mJ_per_K2_per_mol_of_atoms": 0.29, "density_g_per_cm3": 6.81, "volume_Å3_per_atom": 10.23, "magnetic_order": "ferromagnetic", "kind_of_order_is_decided_in_this_method": true, "net_moment_μB_per_formula_unit": 7.0, "dimensions_of_bonding": 3, "is_polar": false, "nearest_neighbours_Å": {"Co–O": 1.95, "Ag–O": 2.02, "Sr–O": 2.63}, "neighbours": {"Ag": "8 O (4 at 2.02 and 4 at 2.76 Å) [AgO₄ square, angles 86 to 94°; 4 more O at 3.23 Å]", "Sr": "12 O at 2.63 Å [SrO₁₂ icosahedron]", "Co": "6 O at 1.95 Å [CoO₆ octahedron]", "O": "2 Co at 1.95 Å, 2 Ag at 2.02 and 2.76 Å and 1 Sr at 2.63 Å"}, "shortest_distances_of_other_pairs_Å": {"Ag–Co": 3.21, "Sr–Co": 3.21, "Ag–Ag": 3.71, "Ag–Sr": 3.71, "Co–Co": 3.71}, "lowest_mixture_of_other_formulas": [{"formula": "AgCoO2", "space_group": "P6_3/mmc", "share_of_atoms": 0.44, "formation_energy_eV_per_atom": -0.935, "structure_is_from": "the Materials Project"}, {"formula": "SrCo3O6", "space_group": "C2", "share_of_atoms": 0.3, "formation_energy_eV_per_atom": -1.619, "structure_is_by_analogy": true}, {"formula": "SrAg2O4", "space_group": "I4_1/a", "share_of_atoms": 0.14, "formation_energy_eV_per_atom": -1.195, "structure_is_by_analogy": true}, {"formula": "O2", "share_of_atoms": 0.12}], "energy_above_that_mixture_meV_per_atom": 71}, "notes_on_the_results": {"notes": ["Through its 8 O, Ag shares edges with 4 Ag, 2 Sr and 8 Co, and corners with 4 Sr. Through its 12 O, Sr shares faces with 8 Co, edges with 6 Ag, and corners with 12 Ag. Through its 6 O, Co shares faces with 2 Sr, edges with 6 Ag, and corners with 6 Co (Co–O–Co 144°).", "The Co ions lie on a symmetry axis and, by a rough count from the net moment, may have their d level partly filled, and no run started from a Jahn–Teller distortion that alternates from ion to ion. So r²SCAN+U could have missed a gap that needs such a distortion, or an order of the orbitals or charges.", "Occupations of the d shells' natural orbitals, out of 1 for each spin, with U = 2.3 eV on Co: Co, majority 1.00, 0.99 × 2, 0.78 × 2 and minority 0.98 × 2, 0.24 × 2, 0.13.", "The electrons with a U may settle in several states, and this is the lowest that a search found in this cell.", "The crystal comes out as a metal with its U, which suits insulators: a U favours moments, and an order of charges or orbitals that would open a gap can be missed."]}, "run_times": {"relaxation_and_ground_state": ["The learned potential PET-OMat, first guess at the structure, which DFT may not use (20 atoms): 8 s on 4 vCPUs (AMD EPYC).", "r²SCAN+U single point, 16 runs (20 atoms): from 11 s (3×3×3 k-mesh, spin-polarised, light settings) to 60 s (4×4×4 k-mesh, spin-polarised) on 4 vCPUs (Intel Xeon), summing to 7.8 min.", "r²SCAN+U single point, 13 runs (spin-polarised): from 10 s (20 atoms, 5×5×5 k-mesh, light settings) to 4.6 min (80 atoms, 144 k-points) on 16 vCPUs, summing to 15 min.", "r²SCAN+U search for the lowest filling of the orbitals, 2 runs (20 atoms, 3×3×3 k-mesh, spin-polarised, light settings): 17 s to 5.4 min each on 4 vCPUs (Intel Xeon).", "r²SCAN+U relaxation, 5 runs (spin-polarised): from 24 s (20 atoms, 6×6×6 k-mesh, 6 steps) to 7.2 min (80 atoms, 144 k-points, 4 steps) on 16 vCPUs (Intel Xeon), summing to 17 min.", "r²SCAN+U single point with band energies, 2 runs (20 atoms, 8×8×8 k-mesh, spin-polarised): 14 s (bands at 64 k-points) and 21 s (bands at 22 k-points) on 16 vCPUs.", "Together these used 9.6 vCPU-hours."]}}